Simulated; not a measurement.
{"formula": "ZrFeRh4Zn2", "space_group": "P4/mmm", "property": "plasma frequency and Fermi velocity", "method": {"name": "r²SCAN", "program": "The DFT code and BoltzTraP2 26.3.1", "known_error": "In our tests on 28 metals, its plasma frequencies missed the measured ones by 13% in the median and were mostly too high, most of all in the magnets Fe and FeSn, at 1.7 and 2.6 times the measured."}, "notes": ["BoltzTraP2 interpolated the bands from 168 irreducible k-points. The sums over the Fermi surface are at 300 K, without spin–orbit coupling. The plasma frequency is Drude's, unscreened. All electrons are taken to have one mean free path λ, which isn't calculated. Correlations that make electrons heavier are left out.", "These are the figures of the magnetic order that is given, and can change much with that order.", "The remaining notes are on the crystal's structure and ground state.", "r²SCAN can give a metal moments that are too large, or that the real one lacks, and can choose the wrong order."], "values": {"plasma_frequency_eV": 3.37, "rms_fermi_velocity_1e5_m_per_s": 6.13, "resistivity_times_mean_free_path_1e-16_ohm_m2": 27.2, "lowest_plasma_frequency_eV": 2.98, "highest_plasma_frequency_eV": 3.55, "resistivity_times_mean_free_path_along_best_axis_1e-16_ohm_m2": 24.9, "resistivity_times_mean_free_path_along_worst_axis_1e-16_ohm_m2": 33.2, "spin_polarisation_of_current_percent": 21}, "structure": {"cell": {"a": 4.308, "c": 6.153}, "sites": [["Zr", "1a", 0, 0, 0], ["Fe", "1d", 0.5, 0.5, 0.5], ["Rh", "4i", 0, 0.5, 0.2635], ["Zn", "1b", 0, 0, 0.5], ["Zn", "1c", 0.5, 0.5, 0]], "relaxed_in": "r²SCAN", "starting_structure": "a calculated one from the Open Quantum Materials Database"}, "ground_state": {"method": "r²SCAN", "program": "dft", "energy_above_hull_meV_per_atom": 0, "magnetic_order": "ferromagnetic"}, "notes_on_the_results": {"notes": ["The plasma frequency is 3.55 eV in the ab plane and 2.98 along c, with a root mean square of 3.37.", "The resistivity times λ is 24.9 × 10⁻¹⁶ Ω m² in the ab plane and 33.2 along c, with a harmonic mean of 27.2.", "The mean plasma frequency is 2.62 eV for the majority spin and 2.12 eV for the minority spin, which add in squares. In these sums the two spins have 0.09 and 0.08 states per eV and atom, with root-mean-square velocities of 6.46 and 5.72 × 10⁵ m/s. With one relaxation time, the current's spin polarisation is 21%, in favour of the majority spin."]}, "run_times": {"this_property": ["r²SCAN single point with band energies, 3 runs (8 atoms, 768 k-points, spin-polarised): from 12 s (bands at 75 k-points) to 18 s (bands at 320 k-points) on 16 vCPUs (AMD EPYC), summing to 44 s.", "BoltzTraP2, band interpolation and Boltzmann transport, 2 runs (8 atoms): 14 s (13 bands, 75 irreducible k-points) and 14 s (12 bands, 168 irreducible k-points) on 4 vCPUs (Intel Xeon).", "Together these used 14 vCPU-minutes."]}}